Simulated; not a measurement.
{"formula": "Cs2(UO2)2(SO4)3", "space_group": "P-42_1m", "property": "surface energy and band edges", "of": {"face": "(1 0 0)", "termination": "O, with O at 0.19 Å and UO at 0.80 Å beneath it as cut"}, "method": {"name": "r²SCAN on a slab", "program": "dft"}, "notes": ["The cut isn't flat, but goes round some atoms.", "The cut breaks 12.6 Cs–O (3.10 to 3.80 Å) and 5.0 U–O (2.37 to 2.40 Å) bonds per nm², for the two new faces together.", "The slab is bare and stoichiometric. A learned potential (PET-OMat) chose its cut and starting positions, from which r²SCAN relaxed it, with its middle held.", "The values leave out spin–orbit coupling.", "The remaining notes are on the crystal's structure and ground state.", "Where empty 5f levels set the gap, that in r²SCAN can be far narrower than a hybrid functional's, and we haven't tested it against measurement.", "With spin–orbit coupling a gap in r²SCAN is usually too narrow, so it needn't be nearer the real one than the gap without."], "caution": "Some of these results are doubtful; see the notes after them.", "values": {"surface_energy_J_per_m2": null, "ionisation_energy_eV": null, "electron_affinity_eV": null}, "structure": {"cell": {"a": 9.689, "c": 8.188}, "sites": [["Cs", "2a", 0, 0, 0], ["Cs", "2c", 0, 0.5, 0.135], ["U", "4e", 0.1941, 0.6941, 0.6373], ["S", "2b", 0, 0, 0.5], ["S", "4e", 0.3329, 0.8329, 0.2528], ["O", "4e", 0.1113, 0.6113, 0.4727], ["O", "4e", 0.2431, 0.7431, 0.1604], ["O", "4e", 0.2765, 0.7765, 0.8049], ["O", "4e", 0.3161, 0.8161, 0.432], ["O", "8f", 0.0188, 0.3055, 0.7889], ["O", "8f", 0.0827, 0.09, 0.3928]], "relaxed_in": "r²SCAN", "starting_structure": "a measured one from the Crystallography Open Database", "slab": {"atoms": 138, "thickness_A": 29.1, "surface_cell": {"a": 8.19, "b": 9.69, "gamma": 90.0}}}, "ground_state": {"method": "r²SCAN", "program": "dft", "energy_above_hull_meV_per_atom": 0, "magnetic_order": "none"}, "notes_on_the_results": {"notes": ["More than 3.5 Å below the face, neighbouring atoms move 0.5 Å against each other as the slab relaxes, so it may no longer be a piece of this crystal. So its figures are unreliable, and none is given as a value.", "The remaining notes are on the crystal's structure and ground state.", "The ground state's band edges weren't searched for again with spin–orbit coupling, so its gap with that may be too wide."], "on_the_method": {"known_error": "None applies, since it gives no value."}}, "run_times": {"this_property": ["The learned potential PET-OMat, first guess at the structure, which DFT may not use (46 atoms): 10 s on 4 vCPUs (AMD EPYC).", "The learned potential PET-OMat, screening and relaxations of candidate slabs, 4 runs: from 3.4 min (at most 128 atoms, 1 face) to 13 min (at most 200 atoms, 7 faces) on 16 vCPUs (Intel Xeon), summing to 26 min.", "r²SCAN relaxation in a fixed cell, 6 runs (4 k-points, cell with vacuum): from 68 s (92 atoms, 8 steps) to 3.5 min (138 atoms, 11 steps) on 16 vCPUs (AMD EPYC), summing to 11 min.", "r²SCAN single point, 7 runs (cell with vacuum): from 42 s (92 atoms, 4 k-points) to 99 s (138 atoms, 9 k-points) on 16 vCPUs, summing to 8.5 min.", "r²SCAN single point, 3 runs (46 atoms): from 31 s (3×3×3 k-mesh) to 47 s (24 k-points) on 4 vCPUs (AMD EPYC), summing to 1.9 min.", "r²SCAN single point with band energies, 4 runs: from 12 s (46 atoms, 3×3×3 k-mesh, bands at 1 k-point) to 4.6 min (138 atoms, 9 k-points, bands at 14 k-points, cell with vacuum) on 16 vCPUs, summing to 10 min.", "HSE06 single point with band energies (46 atoms, 3×3×3 k-mesh, bands at 2 k-points): 4.6 min on 32 vCPUs (AMD EPYC).", "HSE06 single point (92 atoms, 4 k-points, cell with vacuum): 50 min on 32 vCPUs (Intel Xeon).", "Together these used 44 vCPU-hours.", "These runs were for 3 cuts of its faces together."]}}